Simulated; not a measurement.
{"formula": "Fe2VAl", "space_group": "Fm-3m", "property": "phonon spectrum", "method": {"name": "harmonic phonons by finite displacements in r²SCAN", "program": "The DFT code for the forces and phonopy 4.13 for the interpolation, with our own scripts for the force constants and sums", "known_error": "In our tests of r²SCAN on insulators without moments, the highest optical frequency at Γ, without any longitudinal shift, was typically 1.3% from the measured one (91 crystals) and the entropy at 298 K 1.2% (62), with nine in ten within about 6 and 4%, but one soft polar mode was 30% too low."}, "notes": ["The force constants are from frozen waves at 6 distinct wavevectors, on a superlattice that is at least 11 Å across.", "The sums over the modes are given whether or not the crystal survives to each temperature, and leave out anharmonicity and thermal expansion.", "An instability between the calculated wavevectors could be missed, as could a weak one to a uniform strain.", "The Debye temperature is that of a Debye spectrum with the same mean frequency, and can lie far from the usual one, which rests on the sound waves.", "The dispersion's lines are in the reciprocal axes of the conventional cell, and run from Γ up to the wave that doubles the primitive cell. A point with * is interpolated, which is least sure for the lowest branches, and can make a real mode imaginary. Without the LO–TO splitting, its longitudinal modes may be too low at ζ = 0, and any interpolated point is less sure.", "The remaining notes are on the crystal's structure and ground state.", "In an intermetallic compound, boride, carbide or silicide of a transition metal, the gap in r²SCAN can be too wide as well as too narrow."], "caution": "Some of these results are doubtful; see the notes after them.", "structure": {"cell": {"a": 5.657}, "sites": [["Fe", "8c", 0.25, 0.25, 0.25], ["V", "4a", 0, 0, 0], ["Al", "4b", 0.5, 0.5, 0.5]], "relaxed_in": "r²SCAN", "starting_structure": "a calculated one from the Materials Project"}, "values": {"has_imaginary_modes": false, "highest_frequency_cm-1": 461, "optical_frequencies_at_gamma_cm-1": [254, 254, 254, 326, 326, 326, 394, 394, 394], "frequencies_at_zone_boundary_cm-1": {"L": [217, 217, 224, 224, 261, 269, 269, 319, 330, 386, 400, 400], "X": [226, 226, 236, 236, 248, 248, 258, 259, 317, 408, 408, 441]}, "dispersion_cm-1": {"(ζ, 0, 0)": {"ζ = 0": [0, 0, 0, 254, 254, 254, 326, 326, 326, 394, 394, 394], "ζ = 1/4*": [71, 71, 124, 256, 256, 295, 310, 310, 320, 399, 399, 404], "ζ = 1/2": [137, 137, 215, 261, 261, 279, 279, 301, 307, 405, 405, 447], "ζ = 3/4*": [193, 193, 251, 251, 258, 258, 265, 274, 293, 407, 407, 458], "ζ = 1": [226, 226, 236, 236, 248, 248, 258, 259, 317, 408, 408, 441]}, "(ζ, ζ, 0)": {"ζ = 0": [0, 0, 0, 254, 254, 254, 326, 326, 326, 394, 394, 394], "ζ = 1/4*": [98, 109, 159, 260, 268, 292, 302, 314, 320, 397, 400, 406], "ζ = 1/2": [173, 177, 252, 253, 262, 270, 280, 284, 344, 396, 402, 403], "ζ = 3/4*": [217, 222, 239, 241, 252, 258, 272, 276, 311, 400, 410, 426], "ζ = 1": [226, 226, 236, 236, 248, 248, 258, 259, 317, 408, 408, 441]}, "(ζ, ζ, ζ)": {"ζ = 0": [0, 0, 0, 254, 254, 254, 326, 326, 326, 394, 394, 394], "ζ = 1/8*": [70, 70, 98, 260, 260, 281, 315, 319, 319, 397, 397, 399], "ζ = 1/4*": [127, 127, 183, 266, 266, 294, 299, 299, 327, 400, 400, 401], "ζ = 3/8*": [175, 175, 242, 255, 255, 277, 277, 297, 342, 391, 401, 401], "ζ = 1/2": [217, 217, 224, 224, 261, 269, 269, 319, 330, 386, 400, 400]}}, "density_of_states": {"bin_width_cm-1": 25, "percent_of_modes": [0, 0, 0, 0, 1, 2, 3, 4, 7, 13, 22, 13, 7, 3, 0, 6, 16, 3, 0]}, "mean_frequency_cm-1": 290, "mean_frequency_by_element_cm-1": {"Fe": 265, "V": 267, "Al": 364}, "debye_temperature_of_the_mean_frequency_K": 557, "widest_gap_cm-1": 42, "branch_groups": [{"branches": 9, "range_cm-1": [0, 344], "kinetic_energy_percent": {"Fe": 61, "V": 31}}, {"branches": 3, "range_cm-1": [386, 461], "kinetic_energy_percent": {"Al": 75, "Fe": 16}}], "zero_point_energy_meV_per_atom": 54.0, "vibrational_free_energy_meV_per_atom": {"50 K": 54, "100 K": 53, "200 K": 46, "298 K": 29, "600 K": -59, "1000 K": -235}, "vibrational_entropy_J_per_K_mol_atoms": {"50 K": 0.3, "100 K": 3.0, "200 K": 11.9, "298 K": 19.7, "600 K": 35.6, "1000 K": 48.0}, "isochoric_heat_capacity_J_per_K_mol_atoms": {"50 K": 1.2, "100 K": 7.8, "200 K": 17.5, "298 K": 21.1, "600 K": 23.9, "1000 K": 24.6}, "isochoric_specific_heat_at_298_K_J_per_g_K": 0.445, "mean_on_site_force_constant_N_per_m": {"Fe": 244, "V": 226, "Al": 221}, "rms_displacement_along_one_axis_at_298_K_Å": {"Fe": 0.051, "V": 0.053, "Al": 0.057}, "rms_displacement_along_one_axis_at_0_K_Å": {"Fe": 0.035, "V": 0.037, "Al": 0.043}}, "ground_state": {"method": "r²SCAN", "program": "dft", "energy_above_hull_meV_per_atom": 0, "magnetic_order": "none"}, "notes_on_the_results": {"notes": ["With so small a gap the electrons are smeared by 0.15 eV, as a metal's are, which can put some of them across it.", "The band gap in r²SCAN is too small for Born charges, so the LO–TO splitting is left out near Γ, and the top of each band of modes may be too low. So may the highest frequency, and any gap between the bands may be too wide or not be real.", "The zone's boundary is listed only where a wave doubles the cell. The softest mode there has 58% of its kinetic energy on V and 42% on Fe, and moves the atoms mostly across the wavevector. V moves furthest."]}, "run_times": {"this_property": ["r²SCAN single point (4 atoms, 3,456 k-points): 9 s on 4 vCPUs (AMD EPYC).", "r²SCAN single point, 11 runs: from 20 s (4 atoms, 3,456 k-points) to 1.9 min (16 atoms, 864 k-points) on 16 vCPUs (AMD EPYC), summing to 11 min.", "phonopy, phonon spectrum and thermal properties from given force constants (4 atoms): 2 s on 4 vCPUs (AMD EPYC).", "phonopy, phonon density of states from given force constants (4 atoms): 2 s on 4 vCPUs (AMD EPYC).", "phonopy, phonon dispersion from given force constants (4 atoms): 3 s on 4 vCPUs (AMD EPYC).", "Together these used 2.9 vCPU-hours."]}}